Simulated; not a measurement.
{"material": "amorphous La₀.₅Ti₀.₅O₁.₀₇N₀.₄₆ on GaN", "family": "amorphous insulators on GaN and silicon carbide", "design": {"channel": "GaN", "host": "La", "guest": "Ti", "share": 0.5, "nitrogen": 0.3}, "what": "one periodic stack of amorphous La₀.₅Ti₀.₅O₁.₀₇N₀.₄₆ and GaN(0001), with two interfaces", "formula": "Ga120La21Ti21H18N141O51", "method": "Quenched from the melt with the learned potential PET-MAD, and partly relaxed in r²SCAN with the channel's inner planes held. The barriers use this stack's line-up, HSE06 edges for the channel, and dielectric-dependent PBE0 edges for the vibrating glass. The channel is two mirrored halves, whose backs are capped with hydrogen and face each other across a gap.", "check_against_measurements": {"summary": "Barriers for holes were compared with 18 photoemission values from three groups, mostly of simple oxides on GaN. A change of insulator within one group's values was 0.63 eV off, against 1.03 eV for predicting no change, but among the metal oxides alone it was hardly better than predicting no change. Barriers for electrons failed the same check (1.6 eV off, no better than no change), and oxynitrides, the interface's own dipole and the other properties are unchecked.", "properties": {"barrier for holes": {"bar": "missed, with an error in a change of 0.63 eV, where 0.5 was allowed and predicting no change gives 1.03", "least_change_taken_as_resolved": "0.65 eV"}}, "failed": {"barrier for electrons": "an error in a change of 1.63 eV, against a bar of 0.50 and 1.60 for predicting no change"}}, "known_limit": "Against 12 measured cases on GaN and SiC, ten of this method's conduction edges were within about 0.8 eV, as often high as low. MgO's was about 3 eV too low, and that of an oxide of Al and Ti 1.5 eV too high. So a change in the barrier for electrons between insulators was no better than predicting none.", "caveats": ["By our own rule, a cell is partly crystallised if its cations' strongest Bragg peak is over half a perfect crystal's. Glassy ones have 0.15 to 0.4 of it, and some lie between.", "The hybrid's gaps of these glasses can miss those of real films by about 2 eV either way. Silica's is 9.9 eV against a measured 8.9 (Afanas'ev and Stesmans, 2000), and MgO's barriers on GaN are 2.3 eV for holes and 0.1 for electrons, against a measured 1.2 and 2.8 (Supardan and colleagues, 2019)."], "against_photoemission": "This very pair wasn't compared. In the check's La₂O₃ on GaN, the barrier for holes is 0.97 eV below one group's measured value. In the check's TiO₂ on GaN, the insulator's conduction edge over the channel's valence edge is 0.53 eV above one group's measured value, and the barrier for holes is 0.34 eV above one group's measured value. Nitrogen moves the valence edge, and this design may miss by another amount.", "quench_ps": 14.1, "partly_crystallised": false, "strongest_bragg_peak_of_the_cations": 0.247, "barriers_ev": {"electrons": 1.209, "holes": -0.548}, "r2scan_gap_at_one_k_point_ev": 1.491, "largest_force_left_ev_angstrom": 0.142, "structure_from_learned_potential": {"lattice_angstrom": [[9.567, 5.524, 0.0], [-9.567, 5.524, 0.0], [0.0, 0.0, 47.313]], "sites_fractional": [["Ga", 0.9988, 0.5025, 0.5927], ["Ga", 0.1689, 0.8347, 0.5846], ["Ga", 0.0019, 0.0037, 0.5935], ["Ga", 0.1668, 0.3353, 0.5948], ["Ga", 0.3452, 0.6755, 0.592], ["Ga", 0.3329, 0.1704, 0.5953], ["Ga", 0.4958, 0.4977, 0.5957], ["Ga", 0.6666, 0.8345, 0.5954], ["Ga", 0.5008, 0.0006, 0.5923], ["Ga", 0.6643, 0.3344, 0.5954], ["Ga", 0.8339, 0.6698, 0.5924], ["Ga", 0.8328, 0.1681, 0.5842], ["N", 0.1704, 0.6674, 0.5792], ["N", 0.3346, 0.004, 0.579], ["N", 0.1668, 0.1685, 0.5798], ["N", 0.3323, 0.5018, 0.5799], ["N", 0.5082, 0.8401, 0.578], ["N", 0.5004, 0.3339, 0.5802], ["N", 0.6641, 0.6667, 0.5809], ["N", 0.8334, 0.9999, 0.5794], ["N", 0.6666, 0.1713, 0.5791], ["N", 0.8301, 0.5004, 0.5801], ["N", 0.0013, 0.8361, 0.5788], ["N", 0.0012, 0.3364, 0.5792], ["Ga", 0.1677, 0.665, 0.5371], ["Ga", 0.3355, 0.0032, 0.5372], ["Ga", 0.1674, 0.1673, 0.5387], ["Ga", 0.3338, 0.4997, 0.5386], ["Ga", 0.5017, 0.8341, 0.5376], ["Ga", 0.5001, 0.3339, 0.539], ["Ga", 0.6647, 0.6658, 0.539], ["Ga", 0.8327, 0.9973, 0.5374], ["Ga", 0.6647, 0.1679, 0.5372], ["Ga", 0.8318, 0.4993, 0.5385], ["Ga", 0.9984, 0.8336, 0.537], ["Ga", 0.003, 0.3356, 0.5372], ["N", 0.0, 0.5, 0.5246], ["N", 0.1667, 0.8333, 0.5246], ["N", 0.0, 0.0, 0.5246], ["N", 0.1667, 0.3333, 0.5246], ["N", 0.3333, 0.6667, 0.5246], ["N", 0.3333, 0.1667, 0.5246], ["N", 0.5, 0.5, 0.5246], ["N", 0.6667, 0.8333, 0.5246], ["N", 0.5, 0.0, 0.5246], ["N", 0.6667, 0.3333, 0.5246], ["N", 0.8333, 0.6667, 0.5246], ["N", 0.8333, 0.1667, 0.5246], ["Ga", 0.0, 0.5, 0.4832], ["Ga", 0.1667, 0.8333, 0.4832], ["Ga", 0.0, 0.0, 0.4832], ["Ga", 0.1667, 0.3333, 0.4832], ["Ga", 0.3333, 0.6667, 0.4832], ["Ga", 0.3333, 0.1667, 0.4832], ["Ga", 0.5, 0.5, 0.4832], ["Ga", 0.6667, 0.8333, 0.4832], ["Ga", 0.5, 0.0, 0.4832], ["Ga", 0.6667, 0.3333, 0.4832], ["Ga", 0.8333, 0.6667, 0.4832], ["Ga", 0.8333, 0.1667, 0.4832], ["N", 0.1667, 0.6667, 0.4697], ["N", 0.3333, 1.0, 0.4697], ["N", 0.1667, 0.1667, 0.4697], ["N", 0.3333, 0.5, 0.4697], ["N", 0.5, 0.8333, 0.4697], ["N", 0.5, 0.3333, 0.4697], ["N", 0.6667, 0.6667, 0.4697], ["N", 0.8333, 1.0, 0.4697], ["N", 0.6667, 0.1667, 0.4697], ["N", 0.8333, 0.5, 0.4697], ["N", 0.0, 0.8333, 0.4697], ["N", 1.0, 0.3333, 0.4697], ["Ga", 0.1667, 0.6667, 0.4283], ["Ga", 0.3333, 1.0, 0.4283], ["Ga", 0.1667, 0.1667, 0.4283], ["Ga", 0.3333, 0.5, 0.4283], ["Ga", 0.5, 0.8333, 0.4283], ["Ga", 0.5, 0.3333, 0.4283], ["Ga", 0.6667, 0.6667, 0.4283], ["Ga", 0.8333, 1.0, 0.4283], ["Ga", 0.6667, 0.1667, 0.4283], ["Ga", 0.8333, 0.5, 0.4283], ["Ga", 0.0, 0.8333, 0.4283], ["Ga", 1.0, 0.3333, 0.4283], ["N", 0.0, 0.5, 0.4148], ["N", 0.1667, 0.8333, 0.4148], ["N", 0.0, 0.0, 0.4148], ["N", 0.1667, 0.3333, 0.4148], ["N", 0.3333, 0.6667, 0.4148], ["N", 0.3333, 0.1667, 0.4148], ["N", 0.5, 0.5, 0.4148], ["N", 0.6667, 0.8333, 0.4148], ["N", 0.5, 0.0, 0.4148], ["N", 0.6667, 0.3333, 0.4148], ["N", 0.8333, 0.6667, 0.4148], ["N", 0.8333, 0.1667, 0.4148], ["Ga", 0.0, 0.5, 0.3734], ["Ga", 0.1667, 0.8333, 0.3734], ["Ga", 0.0, 0.0, 0.3734], ["Ga", 0.1667, 0.3333, 0.3734], ["Ga", 0.3333, 0.6667, 0.3734], ["Ga", 0.3333, 0.1667, 0.3734], ["Ga", 0.5, 0.5, 0.3734], ["Ga", 0.6667, 0.8333, 0.3734], ["Ga", 0.5, 0.0, 0.3734], ["Ga", 0.6667, 0.3333, 0.3734], ["Ga", 0.8333, 0.6667, 0.3734], ["Ga", 0.8333, 0.1667, 0.3734], ["N", 0.1667, 0.6667, 0.3599], ["N", 0.3333, 1.0, 0.3599], ["N", 0.1667, 0.1667, 0.3599], ["N", 0.3333, 0.5, 0.3599], ["N", 0.5, 0.8333, 0.3599], ["N", 0.5, 0.3333, 0.3599], ["N", 0.6667, 0.6667, 0.3599], ["N", 0.8333, 1.0, 0.3599], ["N", 0.6667, 0.1667, 0.3599], ["N", 0.8333, 0.5, 0.3599], ["N", 0.0, 0.8333, 0.3599], ["N", 1.0, 0.3333, 0.3599], ["H", 0.3333, 1.0, 0.3384], ["H", 0.1667, 0.1667, 0.3384], ["H", 0.3333, 0.5, 0.3384], ["H", 0.5, 0.8333, 0.3384], ["H", 0.6667, 0.6667, 0.3384], ["H", 0.6667, 0.1667, 0.3384], ["H", 0.8333, 0.5, 0.3384], ["H", 0.0, 0.8333, 0.3384], ["H", 1.0, 0.3333, 0.3384], ["Ga", 0.0096, 0.5019, 0.0004], ["Ga", 0.1679, 0.8378, 0.0018], ["Ga", 0.0032, 0.0004, 0.9996], ["Ga", 0.1669, 0.3295, 0.9994], ["Ga", 0.3302, 0.6669, 0.0077], ["Ga", 0.3371, 0.1648, 0.9996], ["Ga", 0.5033, 0.4985, 0.9984], ["Ga", 0.6704, 0.8314, 0.9981], ["Ga", 0.5048, 0.0045, 0.0007], ["Ga", 0.6654, 0.3334, 0.9991], ["Ga", 0.835, 0.6641, 0.998], ["Ga", 0.8368, 0.1677, 0.0011], ["N", 0.1676, 0.6721, 0.0158], ["N", 0.3376, 0.9998, 0.0145], ["N", 0.1691, 0.1656, 0.0132], ["N", 0.3336, 0.4995, 0.0126], ["N", 0.5035, 0.8337, 0.0121], ["N", 0.499, 0.3325, 0.014], ["N", 0.6688, 0.6662, 0.0131], ["N", 0.8343, 0.9991, 0.0129], ["N", 0.6701, 0.1684, 0.0138], ["N", 0.8387, 0.4996, 0.0124], ["N", 0.9986, 0.8321, 0.0135], ["N", 0.0037, 0.3324, 0.0143], ["Ga", 0.1648, 0.6672, 0.0567], ["Ga", 0.334, 0.0004, 0.0553], ["Ga", 0.167, 0.1661, 0.0546], ["Ga", 0.3337, 0.4975, 0.0553], ["Ga", 0.5029, 0.8355, 0.0554], ["Ga", 0.4999, 0.333, 0.0547], ["Ga", 0.6674, 0.6665, 0.0542], ["Ga", 0.8338, 0.9999, 0.0546], ["Ga", 0.6676, 0.168, 0.055], ["Ga", 0.8336, 0.5001, 0.0542], ["Ga", 0.9988, 0.8328, 0.0548], ["Ga", 0.0006, 0.3332, 0.0552], ["N", 0.0, 0.5, 0.0684], ["N", 0.1667, 0.8333, 0.0684], ["N", 0.0, 0.0, 0.0684], ["N", 0.1667, 0.3333, 0.0684], ["N", 0.3333, 0.6667, 0.0684], ["N", 0.3333, 0.1667, 0.0684], ["N", 0.5, 0.5, 0.0684], ["N", 0.6667, 0.8333, 0.0684], ["N", 0.5, 0.0, 0.0684], ["N", 0.6667, 0.3333, 0.0684], ["N", 0.8333, 0.6667, 0.0684], ["N", 0.8333, 0.1667, 0.0684], ["Ga", 0.0, 0.5, 0.1098], ["Ga", 0.1667, 0.8333, 0.1098], ["Ga", 0.0, 0.0, 0.1098], ["Ga", 0.1667, 0.3333, 0.1098], ["Ga", 0.3333, 0.6667, 0.1098], ["Ga", 0.3333, 0.1667, 0.1098], ["Ga", 0.5, 0.5, 0.1098], ["Ga", 0.6667, 0.8333, 0.1098], ["Ga", 0.5, 0.0, 0.1098], ["Ga", 0.6667, 0.3333, 0.1098], ["Ga", 0.8333, 0.6667, 0.1098], ["Ga", 0.8333, 0.1667, 0.1098], ["N", 0.1667, 0.6667, 0.1233], ["N", 0.3333, 1.0, 0.1233], ["N", 0.1667, 0.1667, 0.1233], ["N", 0.3333, 0.5, 0.1233], ["N", 0.5, 0.8333, 0.1233], ["N", 0.5, 0.3333, 0.1233], ["N", 0.6667, 0.6667, 0.1233], ["N", 0.8333, 1.0, 0.1233], ["N", 0.6667, 0.1667, 0.1233], ["N", 0.8333, 0.5, 0.1233], ["N", 0.0, 0.8333, 0.1233], ["N", 1.0, 0.3333, 0.1233], ["Ga", 0.1667, 0.6667, 0.1647], ["Ga", 0.3333, 1.0, 0.1647], ["Ga", 0.1667, 0.1667, 0.1647], ["Ga", 0.3333, 0.5, 0.1647], ["Ga", 0.5, 0.8333, 0.1647], ["Ga", 0.5, 0.3333, 0.1647], ["Ga", 0.6667, 0.6667, 0.1647], ["Ga", 0.8333, 1.0, 0.1647], ["Ga", 0.6667, 0.1667, 0.1647], ["Ga", 0.8333, 0.5, 0.1647], ["Ga", 0.0, 0.8333, 0.1647], ["Ga", 1.0, 0.3333, 0.1647], ["N", 0.0, 0.5, 0.1782], ["N", 0.1667, 0.8333, 0.1782], ["N", 0.0, 0.0, 0.1782], ["N", 0.1667, 0.3333, 0.1782], ["N", 0.3333, 0.6667, 0.1782], ["N", 0.3333, 0.1667, 0.1782], ["N", 0.5, 0.5, 0.1782], ["N", 0.6667, 0.8333, 0.1782], ["N", 0.5, 0.0, 0.1782], ["N", 0.6667, 0.3333, 0.1782], ["N", 0.8333, 0.6667, 0.1782], ["N", 0.8333, 0.1667, 0.1782], ["Ga", 0.0, 0.5, 0.2196], ["Ga", 0.1667, 0.8333, 0.2196], ["Ga", 0.0, 0.0, 0.2196], ["Ga", 0.1667, 0.3333, 0.2196], ["Ga", 0.3333, 0.6667, 0.2196], ["Ga", 0.3333, 0.1667, 0.2196], ["Ga", 0.5, 0.5, 0.2196], ["Ga", 0.6667, 0.8333, 0.2196], ["Ga", 0.5, 0.0, 0.2196], ["Ga", 0.6667, 0.3333, 0.2196], ["Ga", 0.8333, 0.6667, 0.2196], ["Ga", 0.8333, 0.1667, 0.2196], ["N", 0.1667, 0.6667, 0.2331], ["N", 0.3333, 1.0, 0.2331], ["N", 0.1667, 0.1667, 0.2331], ["N", 0.3333, 0.5, 0.2331], ["N", 0.5, 0.8333, 0.2331], ["N", 0.5, 0.3333, 0.2331], ["N", 0.6667, 0.6667, 0.2331], ["N", 0.8333, 1.0, 0.2331], ["N", 0.6667, 0.1667, 0.2331], ["N", 0.8333, 0.5, 0.2331], ["N", 0.0, 0.8333, 0.2331], ["N", 1.0, 0.3333, 0.2331], ["H", 0.3333, 1.0, 0.2547], ["H", 0.1667, 0.1667, 0.2547], ["H", 0.3333, 0.5, 0.2547], ["H", 0.5, 0.8333, 0.2547], ["H", 0.6667, 0.6667, 0.2547], ["H", 0.6667, 0.1667, 0.2547], ["H", 0.8333, 0.5, 0.2547], ["H", 0.0, 0.8333, 0.2547], ["H", 1.0, 0.3333, 0.2547], ["Ti", 0.0187, 0.359, 0.9445], ["Ti", 0.9907, 0.4524, 0.716], ["O", 0.9789, 0.9849, 0.632], ["O", 0.4618, 0.3574, 0.7225], ["Ti", 0.6518, 0.4876, 0.9427], ["O", 0.6719, 0.0232, 0.6795], ["O", 0.3914, 0.2545, 0.848], ["O", 0.6488, 0.108, 0.74], ["La", 0.3624, 0.5624, 0.9359], ["Ti", 0.5771, 0.9592, 0.7137], ["Ti", 0.4711, 0.9273, 0.8215], ["O", 0.4934, 0.6995, 0.8981], ["Ti", 0.4868, 0.1498, 0.6509], ["La", 0.7372, 0.7118, 0.7983], ["La", 0.9032, 0.8352, 0.7262], ["N", 0.8801, 0.6121, 0.8193], ["N", 0.9946, 0.1929, 0.7963], ["O", 0.3039, 0.5366, 0.8565], ["Ti", 0.3044, 0.3299, 0.653], ["O", 0.8493, 0.4943, 0.714], ["O", 0.1678, 0.1872, 0.6827], ["O", 0.6897, 0.8385, 0.9584], ["N", 0.4018, 0.0665, 0.684], ["O", 0.3864, 0.8924, 0.7327], ["La", 0.8359, 0.5093, 0.6612], ["O", 0.8651, 0.8587, 0.9064], ["N", 0.6634, 0.1369, 0.9064], ["N", 0.5046, 0.5001, 0.9589], ["O", 0.8558, 0.6954, 0.6314], ["N", 0.5034, 0.1064, 0.8196], ["Ti", 0.3417, 0.9605, 0.9433], ["O", 0.4267, 0.7938, 0.6857], ["La", 0.3045, 0.7302, 0.8787], ["O", 0.3258, 0.4628, 0.6829], ["O", 0.1035, 0.5058, 0.7833], ["N", 0.1689, 0.6169, 0.7178], ["N", 0.1552, 0.3266, 0.6346], ["N", 0.5895, 0.4329, 0.8035], ["N", 0.0932, 0.524, 0.9638], ["La", 0.2196, 0.3303, 0.7269], ["O", 0.3817, 0.5526, 0.7466], ["Ti", 0.1944, 0.0999, 0.8435], ["La", 0.5232, 0.5164, 0.8677], ["La", 0.94, 0.7863, 0.8609], ["N", 0.9882, 0.3112, 0.7381], ["N", 0.1071, 0.4195, 0.9083], ["O", 0.9781, 0.3833, 0.6805], ["Ti", 0.6179, 0.1305, 0.778], ["O", 0.7066, 0.7267, 0.849], ["O", 0.8093, 0.0936, 0.8574], ["Ti", 0.699, 0.2069, 0.9426], ["Ti", 0.0539, 0.0664, 0.7867], ["N", 0.1151, 0.1841, 0.8678], ["O", 0.1356, 0.8778, 0.7144], ["La", 0.3423, 0.0982, 0.73], ["O", 0.4614, 0.4652, 0.6337], ["O", 0.0294, 0.3552, 0.8479], ["O", 0.7141, 0.6428, 0.7488], ["La", 0.8573, 0.3286, 0.8814], ["Ti", 0.2449, 0.7944, 0.7024], ["La", 0.0796, 0.5736, 0.8267], ["Ti", 0.9605, 0.3219, 0.7759], ["O", 0.6998, 0.3544, 0.854], ["N", 0.0007, 0.9942, 0.8279], ["O", 0.6366, 0.8476, 0.7264], ["N", 0.783, 0.3108, 0.7881], ["O", 0.3831, 0.7152, 0.6299], ["N", 0.5021, 0.0071, 0.6316], ["Ti", 0.1827, 0.3775, 0.8766], ["Ti", 0.7419, 0.4229, 0.8173], ["O", 0.6479, 0.4915, 0.9045], ["O", 0.3257, 0.0417, 0.9117], ["N", 0.6772, 0.8463, 0.6362], ["N", 0.6432, 0.3263, 0.9595], ["O", 0.0473, 0.6437, 0.878], ["O", 0.1611, 0.7582, 0.6671], ["La", 0.534, 0.6136, 0.7075], ["O", 0.9134, 0.8944, 0.7733], ["O", 0.7473, 0.6744, 0.6822], ["O", 0.1595, 0.3114, 0.9596], ["O", 0.2968, 0.7704, 0.8174], ["La", 0.6845, 0.9228, 0.8908], ["N", 0.3333, 0.1667, 0.6354], ["Ti", 0.8091, 0.8111, 0.6531], ["O", 0.198, 0.9558, 0.8596], ["La", 0.662, 0.4158, 0.747], ["O", 0.3039, 0.7863, 0.9251], ["O", 0.5157, 0.0227, 0.9609], ["O", 0.5666, 0.9318, 0.7901], ["La", 0.2003, 0.1612, 0.9274], ["O", 0.2456, 0.1403, 0.8026], ["La", 0.9476, 0.1557, 0.6649], ["Ti", 0.8424, 0.8346, 0.9445], ["O", 0.997, 0.9872, 0.9599], ["O", 0.3177, 0.1213, 0.9619], ["La", 0.4906, 0.1379, 0.8726], ["O", 0.6582, 0.3219, 0.6357], ["N", 0.8307, 0.6628, 0.9567], ["O", 0.1411, 0.1134, 0.7495], ["O", 0.3307, 0.3846, 0.9016], ["La", 0.156, 0.9755, 0.6639], ["Ti", 0.9699, 0.1515, 0.8384], ["La", 0.2031, 0.5627, 0.6581], ["O", 0.9131, 0.9412, 0.6825], ["La", 0.0343, 0.6493, 0.9314], ["O", 0.1736, 0.8424, 0.9626], ["La", 0.3225, 0.6977, 0.7629], ["Ti", 0.5313, 0.8807, 0.652], ["N", 0.4932, 0.1925, 0.7696], ["Ti", 0.4436, 0.2337, 0.8055], ["O", 0.5039, 0.9212, 0.8605], ["O", 0.9982, 0.511, 0.6306], ["O", 0.8673, 0.3862, 0.9287], ["O", 0.847, 0.1907, 0.9616]]}, "structure_after_r2scan": {"lattice_angstrom": [[9.567, 5.524, 0.0], [-9.567, 5.524, 0.0], [0.0, 0.0, 47.313]], "sites_fractional": [["Ga", 0.9949, 0.5008, 0.593], ["Ga", 0.1666, 0.8335, 0.5856], ["Ga", 0.9988, 0.0027, 0.5938], ["Ga", 0.1642, 0.3343, 0.5949], ["Ga", 0.341, 0.6732, 0.5925], ["Ga", 0.3295, 0.1688, 0.5952], ["Ga", 0.492, 0.4952, 0.5957], ["Ga", 0.6622, 0.8328, 0.5958], ["Ga", 0.4977, 0.9992, 0.5927], ["Ga", 0.6611, 0.3331, 0.5956], ["Ga", 0.8306, 0.6685, 0.5927], ["Ga", 0.8306, 0.1674, 0.5846], ["N", 0.1671, 0.6661, 0.5792], ["N", 0.3319, 0.0027, 0.5788], ["N", 0.1636, 0.1674, 0.5796], ["N", 0.33, 0.501, 0.5796], ["N", 0.5043, 0.8383, 0.5782], ["N", 0.4977, 0.3324, 0.58], ["N", 0.661, 0.6654, 0.5808], ["N", 0.8302, 0.9986, 0.5793], ["N", 0.6643, 0.1702, 0.5792], ["N", 0.8271, 0.4997, 0.5799], ["N", 0.999, 0.835, 0.579], ["N", 0.9985, 0.3357, 0.5789], ["Ga", 0.1675, 0.6652, 0.5376], ["Ga", 0.3349, 0.0027, 0.5376], ["Ga", 0.1671, 0.1673, 0.5389], ["Ga", 0.3336, 0.4997, 0.5389], ["Ga", 0.5014, 0.8339, 0.538], ["Ga", 0.4999, 0.3339, 0.5392], ["Ga", 0.6643, 0.6657, 0.5393], ["Ga", 0.8325, 0.9973, 0.5377], ["Ga", 0.6644, 0.1679, 0.5376], ["Ga", 0.8315, 0.4993, 0.5387], ["Ga", 0.9984, 0.8336, 0.5375], ["Ga", 0.0027, 0.3355, 0.5375], ["N", 0.0, 0.5, 0.5246], ["N", 0.1667, 0.8333, 0.5246], ["N", 0.0, 0.0, 0.5246], ["N", 0.1667, 0.3333, 0.5246], ["N", 0.3333, 0.6667, 0.5246], ["N", 0.3333, 0.1667, 0.5246], ["N", 0.5, 0.5, 0.5246], ["N", 0.6667, 0.8333, 0.5246], ["N", 0.5, 0.0, 0.5246], ["N", 0.6667, 0.3333, 0.5246], ["N", 0.8333, 0.6667, 0.5246], ["N", 0.8333, 0.1667, 0.5246], ["Ga", 0.0, 0.5, 0.4832], ["Ga", 0.1667, 0.8333, 0.4832], ["Ga", 0.0, 0.0, 0.4832], ["Ga", 0.1667, 0.3333, 0.4832], ["Ga", 0.3333, 0.6667, 0.4832], ["Ga", 0.3333, 0.1667, 0.4832], ["Ga", 0.5, 0.5, 0.4832], ["Ga", 0.6667, 0.8333, 0.4832], ["Ga", 0.5, 0.0, 0.4832], ["Ga", 0.6667, 0.3333, 0.4832], ["Ga", 0.8333, 0.6667, 0.4832], ["Ga", 0.8333, 0.1667, 0.4832], ["N", 0.1667, 0.6667, 0.4697], ["N", 0.3333, 1.0, 0.4697], ["N", 0.1667, 0.1667, 0.4697], ["N", 0.3333, 0.5, 0.4697], ["N", 0.5, 0.8333, 0.4697], ["N", 0.5, 0.3333, 0.4697], ["N", 0.6667, 0.6667, 0.4697], ["N", 0.8333, 1.0, 0.4697], ["N", 0.6667, 0.1667, 0.4697], ["N", 0.8333, 0.5, 0.4697], ["N", 0.0, 0.8333, 0.4697], ["N", 1.0, 0.3333, 0.4697], ["Ga", 0.1667, 0.6667, 0.4283], ["Ga", 0.3333, 1.0, 0.4283], ["Ga", 0.1667, 0.1667, 0.4283], ["Ga", 0.3333, 0.5, 0.4283], ["Ga", 0.5, 0.8333, 0.4283], ["Ga", 0.5, 0.3333, 0.4283], ["Ga", 0.6667, 0.6667, 0.4283], ["Ga", 0.8333, 1.0, 0.4283], ["Ga", 0.6667, 0.1667, 0.4283], ["Ga", 0.8333, 0.5, 0.4283], ["Ga", 0.0, 0.8333, 0.4283], ["Ga", 1.0, 0.3333, 0.4283], ["N", 0.0, 0.5, 0.4148], ["N", 0.1667, 0.8333, 0.4148], ["N", 0.0, 0.0, 0.4148], ["N", 0.1667, 0.3333, 0.4148], ["N", 0.3333, 0.6667, 0.4148], ["N", 0.3333, 0.1667, 0.4148], ["N", 0.5, 0.5, 0.4148], ["N", 0.6667, 0.8333, 0.4148], ["N", 0.5, 0.0, 0.4148], ["N", 0.6667, 0.3333, 0.4148], ["N", 0.8333, 0.6667, 0.4148], ["N", 0.8333, 0.1667, 0.4148], ["Ga", 0.0, 0.5, 0.3734], ["Ga", 0.1667, 0.8333, 0.3734], ["Ga", 0.0, 0.0, 0.3734], ["Ga", 0.1667, 0.3333, 0.3734], ["Ga", 0.3333, 0.6667, 0.3734], ["Ga", 0.3333, 0.1667, 0.3734], ["Ga", 0.5, 0.5, 0.3734], ["Ga", 0.6667, 0.8333, 0.3734], ["Ga", 0.5, 0.0, 0.3734], ["Ga", 0.6667, 0.3333, 0.3734], ["Ga", 0.8333, 0.6667, 0.3734], ["Ga", 0.8333, 0.1667, 0.3734], ["N", 0.1667, 0.6667, 0.3599], ["N", 0.3333, 1.0, 0.3599], ["N", 0.1667, 0.1667, 0.3599], ["N", 0.3333, 0.5, 0.3599], ["N", 0.5, 0.8333, 0.3599], ["N", 0.5, 0.3333, 0.3599], ["N", 0.6667, 0.6667, 0.3599], ["N", 0.8333, 1.0, 0.3599], ["N", 0.6667, 0.1667, 0.3599], ["N", 0.8333, 0.5, 0.3599], ["N", 0.0, 0.8333, 0.3599], ["N", 1.0, 0.3333, 0.3599], ["H", 0.3333, 1.0, 0.3384], ["H", 0.1667, 0.1667, 0.3384], ["H", 0.3333, 0.5, 0.3384], ["H", 0.5, 0.8333, 0.3384], ["H", 0.6667, 0.6667, 0.3384], ["H", 0.6667, 0.1667, 0.3384], ["H", 0.8333, 0.5, 0.3384], ["H", 0.0, 0.8333, 0.3384], ["H", 1.0, 0.3333, 0.3384], ["Ga", 0.0099, 0.501, 0.0003], ["Ga", 0.1676, 0.8373, 0.0017], ["Ga", 0.0024, 0.9991, 0.9998], ["Ga", 0.1661, 0.3273, 0.9993], ["Ga", 0.3264, 0.6637, 0.0065], ["Ga", 0.3366, 0.1636, 0.9993], ["Ga", 0.504, 0.498, 0.9986], ["Ga", 0.6695, 0.8301, 0.9984], ["Ga", 0.5036, 0.0026, 0.0005], ["Ga", 0.6643, 0.3318, 0.9988], ["Ga", 0.8348, 0.6633, 0.9981], ["Ga", 0.8363, 0.166, 0.0009], ["N", 0.1665, 0.6717, 0.016], ["N", 0.3374, 0.999, 0.0146], ["N", 0.1687, 0.164, 0.0133], ["N", 0.3327, 0.4979, 0.0126], ["N", 0.5012, 0.8309, 0.0121], ["N", 0.4986, 0.3311, 0.0141], ["N", 0.6693, 0.6658, 0.0135], ["N", 0.8338, 0.9979, 0.0132], ["N", 0.6697, 0.1669, 0.0137], ["N", 0.8381, 0.4982, 0.0125], ["N", 0.9984, 0.8315, 0.0137], ["N", 0.0034, 0.3309, 0.0143], ["Ga", 0.1651, 0.6674, 0.0565], ["Ga", 0.334, 0.0005, 0.0552], ["Ga", 0.1671, 0.166, 0.0545], ["Ga", 0.3335, 0.4976, 0.055], ["Ga", 0.5022, 0.8348, 0.0549], ["Ga", 0.4998, 0.3327, 0.0546], ["Ga", 0.6675, 0.6665, 0.0542], ["Ga", 0.8337, 0.9998, 0.0544], ["Ga", 0.6675, 0.1678, 0.0547], ["Ga", 0.8336, 0.5, 0.0539], ["Ga", 0.9987, 0.8326, 0.0547], ["Ga", 0.0005, 0.333, 0.055], ["N", 0.0, 0.5, 0.0684], ["N", 0.1667, 0.8333, 0.0684], ["N", 0.0, 0.0, 0.0684], ["N", 0.1667, 0.3333, 0.0684], ["N", 0.3333, 0.6667, 0.0684], ["N", 0.3333, 0.1667, 0.0684], ["N", 0.5, 0.5, 0.0684], ["N", 0.6667, 0.8333, 0.0684], ["N", 0.5, 0.0, 0.0684], ["N", 0.6667, 0.3333, 0.0684], ["N", 0.8333, 0.6667, 0.0684], ["N", 0.8333, 0.1667, 0.0684], ["Ga", 0.0, 0.5, 0.1098], ["Ga", 0.1667, 0.8333, 0.1098], ["Ga", 0.0, 0.0, 0.1098], ["Ga", 0.1667, 0.3333, 0.1098], ["Ga", 0.3333, 0.6667, 0.1098], ["Ga", 0.3333, 0.1667, 0.1098], ["Ga", 0.5, 0.5, 0.1098], ["Ga", 0.6667, 0.8333, 0.1098], ["Ga", 0.5, 0.0, 0.1098], ["Ga", 0.6667, 0.3333, 0.1098], ["Ga", 0.8333, 0.6667, 0.1098], ["Ga", 0.8333, 0.1667, 0.1098], ["N", 0.1667, 0.6667, 0.1233], ["N", 0.3333, 1.0, 0.1233], ["N", 0.1667, 0.1667, 0.1233], ["N", 0.3333, 0.5, 0.1233], ["N", 0.5, 0.8333, 0.1233], ["N", 0.5, 0.3333, 0.1233], ["N", 0.6667, 0.6667, 0.1233], ["N", 0.8333, 1.0, 0.1233], ["N", 0.6667, 0.1667, 0.1233], ["N", 0.8333, 0.5, 0.1233], ["N", 0.0, 0.8333, 0.1233], ["N", 1.0, 0.3333, 0.1233], ["Ga", 0.1667, 0.6667, 0.1647], ["Ga", 0.3333, 1.0, 0.1647], ["Ga", 0.1667, 0.1667, 0.1647], ["Ga", 0.3333, 0.5, 0.1647], ["Ga", 0.5, 0.8333, 0.1647], ["Ga", 0.5, 0.3333, 0.1647], ["Ga", 0.6667, 0.6667, 0.1647], ["Ga", 0.8333, 1.0, 0.1647], ["Ga", 0.6667, 0.1667, 0.1647], ["Ga", 0.8333, 0.5, 0.1647], ["Ga", 0.0, 0.8333, 0.1647], ["Ga", 1.0, 0.3333, 0.1647], ["N", 0.0, 0.5, 0.1782], ["N", 0.1667, 0.8333, 0.1782], ["N", 0.0, 0.0, 0.1782], ["N", 0.1667, 0.3333, 0.1782], ["N", 0.3333, 0.6667, 0.1782], ["N", 0.3333, 0.1667, 0.1782], ["N", 0.5, 0.5, 0.1782], ["N", 0.6667, 0.8333, 0.1782], ["N", 0.5, 0.0, 0.1782], ["N", 0.6667, 0.3333, 0.1782], ["N", 0.8333, 0.6667, 0.1782], ["N", 0.8333, 0.1667, 0.1782], ["Ga", 0.0, 0.5, 0.2196], ["Ga", 0.1667, 0.8333, 0.2196], ["Ga", 0.0, 0.0, 0.2196], ["Ga", 0.1667, 0.3333, 0.2196], ["Ga", 0.3333, 0.6667, 0.2196], ["Ga", 0.3333, 0.1667, 0.2196], ["Ga", 0.5, 0.5, 0.2196], ["Ga", 0.6667, 0.8333, 0.2196], ["Ga", 0.5, 0.0, 0.2196], ["Ga", 0.6667, 0.3333, 0.2196], ["Ga", 0.8333, 0.6667, 0.2196], ["Ga", 0.8333, 0.1667, 0.2196], ["N", 0.1667, 0.6667, 0.2331], ["N", 0.3333, 1.0, 0.2331], ["N", 0.1667, 0.1667, 0.2331], ["N", 0.3333, 0.5, 0.2331], ["N", 0.5, 0.8333, 0.2331], ["N", 0.5, 0.3333, 0.2331], ["N", 0.6667, 0.6667, 0.2331], ["N", 0.8333, 1.0, 0.2331], ["N", 0.6667, 0.1667, 0.2331], ["N", 0.8333, 0.5, 0.2331], ["N", 0.0, 0.8333, 0.2331], ["N", 1.0, 0.3333, 0.2331], ["H", 0.3333, 1.0, 0.2547], ["H", 0.1667, 0.1667, 0.2547], ["H", 0.3333, 0.5, 0.2547], ["H", 0.5, 0.8333, 0.2547], ["H", 0.6667, 0.6667, 0.2547], ["H", 0.6667, 0.1667, 0.2547], ["H", 0.8333, 0.5, 0.2547], ["H", 0.0, 0.8333, 0.2547], ["H", 1.0, 0.3333, 0.2547], ["Ti", 0.0185, 0.3587, 0.9448], ["Ti", 0.9718, 0.437, 0.7159], ["O", 0.9703, 0.9812, 0.6319], ["O", 0.4507, 0.3516, 0.7231], ["Ti", 0.6523, 0.4867, 0.943], ["O", 0.6569, 0.0119, 0.6801], ["O", 0.3818, 0.2439, 0.8491], ["O", 0.6228, 0.0973, 0.7398], ["La", 0.3609, 0.5571, 0.9361], ["Ti", 0.556, 0.9481, 0.714], ["Ti", 0.4576, 0.919, 0.8209], ["O", 0.4856, 0.6935, 0.8982], ["Ti", 0.4765, 0.1472, 0.6508], ["La", 0.7268, 0.7078, 0.7997], ["La", 0.8932, 0.8416, 0.7278], ["N", 0.8684, 0.6049, 0.8202], ["N", 0.9842, 0.1898, 0.7974], ["O", 0.3031, 0.525, 0.8564], ["Ti", 0.2926, 0.3255, 0.6532], ["O", 0.827, 0.4737, 0.7128], ["O", 0.1561, 0.1833, 0.6821], ["O", 0.6878, 0.8349, 0.9591], ["N", 0.3925, 0.0663, 0.6836], ["O", 0.3633, 0.88, 0.7328], ["La", 0.8279, 0.509, 0.6617], ["O", 0.8648, 0.8585, 0.907], ["N", 0.6584, 0.1353, 0.9068], ["N", 0.5074, 0.5012, 0.9594], ["O", 0.8468, 0.6927, 0.6312], ["N", 0.4915, 0.0989, 0.819], ["Ti", 0.3392, 0.9589, 0.943], ["O", 0.4076, 0.7895, 0.6853], ["La", 0.2972, 0.7174, 0.8785], ["O", 0.3166, 0.4569, 0.6827], ["O", 0.0877, 0.4986, 0.7834], ["N", 0.1504, 0.6036, 0.7173], ["N", 0.1459, 0.3235, 0.6342], ["N", 0.5775, 0.4304, 0.8058], ["N", 0.0994, 0.5249, 0.9644], ["La", 0.2021, 0.3214, 0.7271], ["O", 0.3635, 0.5387, 0.747], ["Ti", 0.1825, 0.0915, 0.8443], ["La", 0.5165, 0.503, 0.8673], ["La", 0.9323, 0.7792, 0.8624], ["N", 0.9679, 0.2975, 0.7387], ["N", 0.1068, 0.4211, 0.9089], ["O", 0.9676, 0.3726, 0.6803], ["Ti", 0.601, 0.1235, 0.7785], ["O", 0.6981, 0.7277, 0.8511], ["O", 0.7992, 0.0912, 0.8565], ["Ti", 0.6953, 0.2002, 0.9431], ["Ti", 0.0431, 0.063, 0.7878], ["N", 0.1064, 0.1771, 0.8693], ["O", 0.1192, 0.8723, 0.7144], ["La", 0.3318, 0.0928, 0.7309], ["O", 0.451, 0.4566, 0.633], ["O", 0.0254, 0.3528, 0.849], ["O", 0.7056, 0.6409, 0.7494], ["La", 0.8544, 0.3312, 0.8823], ["Ti", 0.2214, 0.7825, 0.7032], ["La", 0.0678, 0.5706, 0.8265], ["Ti", 0.946, 0.3147, 0.7767], ["O", 0.6892, 0.3463, 0.8549], ["N", 0.9921, 0.9904, 0.8284], ["O", 0.6113, 0.835, 0.7275], ["N", 0.7683, 0.3044, 0.7881], ["O", 0.3731, 0.7106, 0.63], ["N", 0.4944, 0.0044, 0.6316], ["Ti", 0.1773, 0.371, 0.877], ["Ti", 0.7299, 0.4161, 0.8183], ["O", 0.6487, 0.4942, 0.905], ["O", 0.3203, 0.0412, 0.9118], ["N", 0.6681, 0.8449, 0.6362], ["N", 0.64, 0.3232, 0.9594], ["O", 0.0355, 0.6342, 0.8791], ["O", 0.1405, 0.7503, 0.6672], ["La", 0.5231, 0.6031, 0.7093], ["O", 0.898, 0.8921, 0.7746], ["O", 0.734, 0.6686, 0.6817], ["O", 0.1567, 0.307, 0.9599], ["O", 0.2838, 0.7626, 0.8158], ["La", 0.6799, 0.9081, 0.8879], ["N", 0.322, 0.159, 0.6349], ["Ti", 0.797, 0.8055, 0.6534], ["O", 0.1878, 0.9468, 0.8598], ["La", 0.6521, 0.4115, 0.7483], ["O", 0.2999, 0.7871, 0.9242], ["O", 0.5136, 0.0191, 0.9611], ["O", 0.5539, 0.9243, 0.7899], ["La", 0.1947, 0.1565, 0.927], ["O", 0.2344, 0.1395, 0.8035], ["La", 0.934, 0.1484, 0.6645], ["Ti", 0.8398, 0.8321, 0.945], ["O", 0.9937, 0.9841, 0.9604], ["O", 0.3147, 0.1178, 0.9619], ["La", 0.4822, 0.1267, 0.8727], ["O", 0.6535, 0.3209, 0.6352], ["N", 0.8318, 0.6615, 0.9571], ["O", 0.1257, 0.1034, 0.7497], ["O", 0.3253, 0.3773, 0.9023], ["La", 0.1437, 0.9712, 0.6642], ["Ti", 0.9629, 0.1508, 0.8392], ["La", 0.1934, 0.5603, 0.6594], ["O", 0.899, 0.9366, 0.6826], ["La", 0.0338, 0.646, 0.9315], ["O", 0.1726, 0.8389, 0.9629], ["La", 0.3085, 0.6872, 0.7632], ["Ti", 0.5197, 0.8772, 0.6527], ["N", 0.4798, 0.1907, 0.7706], ["Ti", 0.4308, 0.2298, 0.8066], ["O", 0.4927, 0.9102, 0.8596], ["O", 0.9893, 0.5064, 0.6306], ["O", 0.8669, 0.3833, 0.93], ["O", 0.8465, 0.1867, 0.9617]]}, "definitions": "The barrier for holes is the channel's valence edge less the insulator's, and that for electrons is the insulator's conduction edge less the channel's. By our own rule, the glass's valence edge passes over one filled level for every 20 anions, which in oxides usually puts it 0.2 to 0.7 eV under the highest, and with nitrogen can put it further. Its conduction edge passes over up to as many empty levels that are spread over fewer than ten atoms.", "run_times": ["r²SCAN and HSE06 on the channel's crystal (4 atoms): 11 s on 16 vCPUs (Intel Xeon).", "melt, quench and vibrations of the glass with PET-MAD, 6 runs (101 atoms): 1,423 to 3,233 s each on 4 vCPUs (AMD EPYC).", "r²SCAN relaxation of the glass in the DFT code, 6 runs (101 atoms): 284 to 689 s each on 16 vCPUs (AMD EPYC, Intel Xeon).", "levels of the glass in the DFT code, once with HSE06 and twice with dielectric-dependent PBE0, 6 runs (101 atoms): 313 to 1,144 s each on 16 vCPUs (AMD EPYC, Intel Xeon).", "melt and quench of the insulator on the channel with PET-MAD, 10 runs (282 atoms): 1,027 to 2,028 s each on 16 vCPUs (AMD EPYC).", "r²SCAN relaxation of the stack in the DFT code, 10 runs (372 atoms): 540 to 810 s each on 16 vCPUs (AMD EPYC, Intel Xeon)."]}